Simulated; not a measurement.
{"formula": "Mg2Pt5Sb", "space_group": "Pbam", "property": "Mössbauer parameters", "of": {"nucleus": "121Sb"}, "method": {"name": "r²SCAN", "program": "dft", "known_error": "In our tests its isomer shifts missed 16 measured ones by 0.5 mm/s on average, and its quadrupole couplings missed 83 measured ones of various elements, three of them Sb's, by 10% in the median."}, "notes": ["The parameters are for atoms at rest. Velocities are for the γ ray of 37.13 keV. The coupling is eQVzz, for the ground level's tabulated quadrupole moment Q of −543 mb (Stone, IAEA, INDC(NDS)-0833, 2021).", "The isomer shift is against InSb, from the density at the nucleus by a straight line that is fitted to the measured shifts of 16 sites. In our tests that line put InSb itself at +0.47 mm/s, and not at zero. How well it ranks similar crystals hasn't been tested.", "Spin–orbit coupling is left out, which can move the gradients at and beside Pt and Sb. In our tests it moved some heavy elements' by next to nothing, and Bi's in Bi₂Se₃ by over half."], "values": {"sites": {"Sb": {"isomer_shift_mm_per_s": 2.55, "quadrupole_coupling_mm_per_s": -3.09, "Vzz_1e21_V_per_m2": 7.06, "asymmetry": 0.14, "Vzz_axis": "towards a neighbouring Pt"}}}, "structure": {"cell": {"a": 5.665, "b": 11.093, "c": 4.058}, "sites": [["Mg", "4g", 0.1951, 0.1416, 0], ["Pt", "2b", 0, 0, 0.5], ["Pt", "4g", 0.2234, 0.3849, 0], ["Pt", "4h", 0.0431, 0.7449, 0.5], ["Sb", "2d", 0, 0.5, 0.5]], "relaxed_in": "r²SCAN", "starting_structure": "a calculated one from the Alexandria database"}, "ground_state": {"method": "r²SCAN", "program": "dft", "energy_above_hull_meV_per_atom": 0, "magnetic_order": "none"}, "notes_on_the_results": {"notes": ["By Löwdin's projections, Sb's valence shell holds 1.61 s and 3.58 p electrons, of which the p orbital along the axis of Vzz holds 1.17 electrons, and the two across it 1.20 each on average. These counts move charge from anions to cations, so they compare only between sites with like neighbours, and to about 0.03 electron. In our tests an imbalance of under 0.2 electron followed the gradient poorly. In a few test crystals an s electron was worth about −19 mm/s of shift, and a p electron +1."]}, "run_times": {"this_property": ["r²SCAN single point with electric field gradients, 2 runs (16 atoms): 21 s (378 k-points) and 22 s (704 k-points) on 16 vCPUs.", "r²SCAN single point (16 atoms, 378 k-points): 35 s on 16 vCPUs (Intel Xeon).", "Together these used 21 vCPU-minutes."]}}